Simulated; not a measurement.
{"formula": "Cd2SnAs4", "space_group": "Pnma", "property": "surface energy and band edges", "of": {"face": "(0 0 1)", "termination": "2 As, with 2 Cd at 0.68 Å beneath it as cut"}, "method": {"name": "r²SCAN+rVV10 on a slab, with HSE06 for the band edges that are marked so", "program": "dft", "known_error": "In our tests on ten faces, ionisation energies were on average 0.4 eV off in HSE06 and 0.8 in r²SCAN, and up to 1.1 and 1.7 too low (MgO), and seven faces' affinities 0.3 and 0.4 eV off on average, and up to 0.9 and 1.2; the surface energy is untested."}, "notes": ["The cut breaks 7.1 Cd–As (2.67 Å) bonds per nm², for the two new faces together.", "The slab is bare and stoichiometric. A learned potential (PET-OMat) chose its cut and starting positions, from which r²SCAN+rVV10 relaxed it, with its middle held. A reconstruction may have been missed.", "The values leave out spin–orbit coupling."], "caution": "The crystal's structure or ground state is in some doubt; see the notes after the results.", "structure": {"cell": {"a": 7.297, "b": 7.704, "c": 12.842}, "sites": [["Cd", "8d", 0.086, 0.0305, 0.1279], ["Sn", "4c", 0.4211, 0.25, 0.9152], ["As", "4c", 0.0731, 0.25, 0.961], ["As", "4c", 0.1136, 0.25, 0.4092], ["As", "8d", 0.0575, 0.523, 0.681]], "relaxed_in": "r²SCAN+rVV10", "starting_structure": "a guess, made by putting other elements into another crystal's structure, and relaxing or resizing it with learned potentials", "slab": {"atoms": 56, "thickness_A": 25.7, "surface_cell": {"a": 7.3, "b": 7.7, "gamma": 90.0}}}, "values": {"surface_energy_J_per_m2": 0.48, "ionisation_energy_eV": 4.75, "electron_affinity_eV": 4.31, "ionisation_energy_hse06_eV": 4.86, "electron_affinity_hse06_eV": 4.14, "gap_at_face_eV": 0.44, "tensile_surface_stress_averaged_over_directions_N_per_m": 0.4, "outer_atoms_move_out_from_slab_middle_A": {"As": 0.24}}, "ground_state": {"method": "r²SCAN+rVV10", "program": "dft", "energy_above_hull_meV_per_atom": 15, "magnetic_order": "none"}, "notes_on_the_results": {"notes": ["The remaining notes are on the crystal's structure and ground state.", "In r²SCAN+rVV10, a gap as narrow as this crystal's is often half the real one, or less."]}, "run_times": {"this_property": ["The learned potential PET-OMat, first guess at the structure, which DFT may not use (28 atoms): 10 s on 4 vCPUs (AMD EPYC).", "The learned potential PET-OMat, screening and relaxations of candidate slabs, 3 runs (at most 128 atoms): from 93 s (1 face) to 7.4 min (12 faces) on 16 vCPUs, summing to 11 min.", "r²SCAN+rVV10 relaxation in a fixed cell, 7 runs (cell with vacuum): from 44 s (28 atoms, 12 k-points, 5 steps) to 2.7 min (84 atoms, 15 k-points, 4 steps) on 16 vCPUs (AMD EPYC), summing to 12 min.", "r²SCAN+rVV10 single point, 12 runs: from 15 s (28 atoms, 48 k-points) to 2.5 min (84 atoms, 40 k-points, cell with vacuum) on 16 vCPUs, summing to 11 min.", "r²SCAN+rVV10 single point (28 atoms, 9 k-points, cell with vacuum): 25 s on 4 vCPUs (AMD EPYC).", "r²SCAN+rVV10 single point with band energies, 5 runs: from 12 s (28 atoms, 24 k-points, bands at 1 k-point) to 6.8 min (84 atoms, 40 k-points, bands at 14 k-points, cell with vacuum) on 16 vCPUs (AMD EPYC), summing to 12 min.", "HSE06 single point with band energies (28 atoms, 18 k-points, bands at 6 k-points): 54 s on 32 vCPUs (AMD EPYC).", "HSE06 single point, 3 runs (cell with vacuum): from 1.7 min (28 atoms, 9 k-points) to 13 min (56 atoms, 6 k-points) on 16 vCPUs (AMD EPYC), summing to 23 min.", "Together these used 19 vCPU-hours.", "These runs were for 3 cuts of its faces together."]}}